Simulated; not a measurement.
{"formula": "SrTiO3", "space_group": "I4/mcm", "property": "shifts of the vibrations at Γ with pressure", "method": {"name": "harmonic modes at Γ, from force constants by perturbation theory in r²SCAN, in cells with 2% less and more volume, with the shape and atoms relaxed", "program": "The DFT code, with our own scripts for the modes and their slopes", "known_error": "In our tests on 14 insulators without moments, half of 62 measured slopes, all under 10 cm⁻¹ per GPa, were met within 0.4, and nine in ten within 1.1."}, "notes": ["A Grüneisen parameter is −d ln ν/d ln V, and a slope is that times the frequency over the bulk modulus, both at zero pressure and 0 K.", "A line whose frequency is imaginary or zero is given no shift.", "Under 50 cm⁻¹ neither a Grüneisen parameter nor a slope counts as a value, since a small error in the forces can change them much.", "In our tests, two codes' Grüneisen parameters differed by up to 0.15 for lines above 170 cm⁻¹, and mostly by up to 0.4 for those from 90 to 150, and none under 90 was compared. For a line near 90 cm⁻¹ that pressure softens fast, they were −5.9 and −4.4.", "Polar modes are taken at their transverse frequencies.", "A negative frequency is an imaginary one.", "The remaining notes are on the crystal's structure and ground state.", "The gap in r²SCAN is typically 20 to 30% too narrow, by our tests."], "caution": "Some of these results are doubtful; see the notes after them.", "structure": {"cell": {"a": 5.518, "c": 7.827}, "sites": [["Sr", "4b", 0, 0.5, 0.25], ["Ti", "4c", 0, 0, 0], ["O", "4a", 0, 0, 0.25], ["O", "8h", 0.2333, 0.7333, 0]], "relaxed_in": "r²SCAN", "starting_structure": "a calculated one from the Materials Project"}, "values": {"highest_mode_slope_cm-1_per_GPa": null, "highest_mode_gruneisen_parameter": null, "least_gruneisen_parameter_of_modes_from_50_cm-1": null, "modes": [{"frequency_cm-1": -88, "symmetry": "Eu", "allowed_in": "infrared", "gruneisen_parameter": null, "slope_cm-1_per_GPa": null, "kinetic_energy_and_motion": "O 65%, Ti 32%; stretches Ti–O"}, {"frequency_cm-1": -87, "symmetry": "A2u", "allowed_in": "infrared", "gruneisen_parameter": null, "slope_cm-1_per_GPa": null, "kinetic_energy_and_motion": "O 63%, Ti 34%; stretches Ti–O"}, {"frequency_cm-1": 25, "symmetry": "Eg", "allowed_in": "Raman", "gruneisen_parameter": null, "slope_cm-1_per_GPa": null, "kinetic_energy_and_motion": "O 100%"}, {"frequency_cm-1": 88, "symmetry": "A1g", "allowed_in": "Raman", "gruneisen_parameter": null, "slope_cm-1_per_GPa": null, "kinetic_energy_and_motion": "O 100%"}, {"frequency_cm-1": 139, "symmetry": "Eg", "allowed_in": "Raman", "gruneisen_parameter": null, "slope_cm-1_per_GPa": null, "kinetic_energy_and_motion": "Sr 99%"}, {"frequency_cm-1": 142, "symmetry": "B2g", "allowed_in": "Raman", "gruneisen_parameter": null, "slope_cm-1_per_GPa": null, "kinetic_energy_and_motion": "Sr 100%"}, {"frequency_cm-1": 163, "symmetry": "Eu", "allowed_in": "infrared", "gruneisen_parameter": null, "slope_cm-1_per_GPa": null, "kinetic_energy_and_motion": "Sr 49%, Ti 42%"}, {"frequency_cm-1": 167, "symmetry": "A2u", "allowed_in": "infrared", "gruneisen_parameter": null, "slope_cm-1_per_GPa": null, "kinetic_energy_and_motion": "Sr 50%, Ti 39%"}, {"frequency_cm-1": 256, "symmetry": "Eu", "allowed_in": "infrared", "gruneisen_parameter": null, "slope_cm-1_per_GPa": null, "kinetic_energy_and_motion": "O 100%"}, {"frequency_cm-1": 261, "symmetry": "B1u", "allowed_in": "neither Raman nor infrared", "gruneisen_parameter": null, "slope_cm-1_per_GPa": null, "kinetic_energy_and_motion": "O 100%"}, {"frequency_cm-1": 432, "symmetry": "A1u", "allowed_in": "neither Raman nor infrared", "gruneisen_parameter": null, "slope_cm-1_per_GPa": null, "kinetic_energy_and_motion": "Ti 100%"}, {"frequency_cm-1": 433, "symmetry": "Eu", "allowed_in": "infrared", "gruneisen_parameter": null, "slope_cm-1_per_GPa": null, "kinetic_energy_and_motion": "Ti 100%"}, {"frequency_cm-1": 444, "symmetry": "B2g", "allowed_in": "Raman", "gruneisen_parameter": null, "slope_cm-1_per_GPa": null, "kinetic_energy_and_motion": "O 100%"}, {"frequency_cm-1": 445, "symmetry": "Eg", "allowed_in": "Raman", "gruneisen_parameter": null, "slope_cm-1_per_GPa": null, "kinetic_energy_and_motion": "O 100%"}, {"frequency_cm-1": 470, "symmetry": "A2g", "allowed_in": "neither Raman nor infrared", "gruneisen_parameter": null, "slope_cm-1_per_GPa": null, "kinetic_energy_and_motion": "O 100%; stretches Ti–O"}, {"frequency_cm-1": 474, "symmetry": "B1g", "allowed_in": "Raman", "gruneisen_parameter": null, "slope_cm-1_per_GPa": null, "kinetic_energy_and_motion": "O 100%; stretches Ti–O"}, {"frequency_cm-1": 531, "symmetry": "Eu", "allowed_in": "infrared", "gruneisen_parameter": null, "slope_cm-1_per_GPa": null, "kinetic_energy_and_motion": "O 100%; stretches Ti–O"}, {"frequency_cm-1": 533, "symmetry": "A2u", "allowed_in": "infrared", "gruneisen_parameter": null, "slope_cm-1_per_GPa": null, "kinetic_energy_and_motion": "O 100%; stretches Ti–O"}, {"frequency_cm-1": 835, "symmetry": "A2g", "allowed_in": "neither Raman nor infrared", "gruneisen_parameter": null, "slope_cm-1_per_GPa": null, "kinetic_energy_and_motion": "O 100%; stretches Ti–O"}], "bulk_modulus_GPa": 186, "percent_change_of_axes_for_1_percent_of_volume": {"a": 0.35, "c": 0.3}}, "measured": ["The measured highest infrared-active phonon that isn't an LO mode is 546 cm⁻¹, at room temperature, by infrared reflectivity, on a bulk crystal, for the crystal whose published structure has space group Pm-3m (Xu et al., Nature Communications, 2024).", "A measured frequency includes anharmonicity, which a harmonic one leaves out, and a mode that the measurement doesn't see can lie higher.", "Measured on SrTiO3 (perovskite, cubic, Pm-3m): bulk modulus 174.1 GPa (298 K, adiabatic, from single-crystal elastic constants, ultrasonic pulse).", "Measured on SrTiO3 (Pm-3m): bulk modulus 179 GPa.", "Measured on SrTiO3 (cubic perovskite, Pm-3m): bulk modulus 174 GPa (adiabatic)."], "ground_state": {"method": "r²SCAN", "program": "dft", "energy_above_hull_meV_per_atom": 0, "magnetic_order": "none"}, "notes_on_the_results": {"notes": ["An imaginary frequency means that in r²SCAN the crystal would distort along that vibration. Moving the atoms along the vibration at 88i cm⁻¹ would lower the space group to Ima2 or Fmm2, or further, depending on how its components are combined.", "No shift counts as a value, since the structure is unstable as calculated.", "Its harmonic spectrum, by frozen waves, has a mode of 86i cm⁻¹ at Γ, so the crystal may distort at 0 K, and all of this is for the undistorted structure."]}, "run_times": {"this_property": ["r²SCAN relaxation in a fixed cell, 5 runs (10 atoms, 7×7×7 k-mesh): from 6 s (1 step) to 17 s (4 steps) on 4 vCPUs (AMD EPYC), summing to 56 s.", "r²SCAN DFPT Γ-point phonons with their ground state, 3 runs (10 atoms, 5×5×5 k-mesh): 12 to 13 s each on 16 vCPUs (AMD EPYC), summing to 37 s.", "Together these used 14 vCPU-minutes."]}}